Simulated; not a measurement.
{"material": "amorphous Ga₀.₆Sc₀.₄O₁.₅ on GaN", "family": "amorphous insulators on GaN and silicon carbide", "design": {"channel": "GaN", "host": "Ga", "guest": "Sc", "share": 0.4, "nitrogen": 0}, "what": "one periodic stack of amorphous Ga₀.₆Sc₀.₄O₁.₅ and GaN(0001), with two interfaces", "formula": "Ga150Sc20H18N120O84", "method": "Quenched from the melt with the learned potential PET-MAD, and partly relaxed in r²SCAN with the channel's inner planes held. The barriers use this stack's line-up, HSE06 edges for the channel, and dielectric-dependent PBE0 edges for the vibrating glass. The channel is two mirrored halves, whose backs are capped with hydrogen and face each other across a gap.", "check_against_measurements": {"summary": "Barriers for holes were compared with 18 photoemission values from three groups, mostly of simple oxides on GaN. A change of insulator within one group's values was 0.63 eV off, against 1.03 eV for predicting no change, but among the metal oxides alone it was hardly better than predicting no change. Barriers for electrons failed the same check (1.6 eV off, no better than no change), and oxynitrides, the interface's own dipole and the other properties are unchecked.", "properties": {"barrier for holes": {"bar": "missed, with an error in a change of 0.63 eV, where 0.5 was allowed and predicting no change gives 1.03", "least_change_taken_as_resolved": "0.65 eV"}}, "failed": {"barrier for electrons": "an error in a change of 1.63 eV, against a bar of 0.50 and 1.60 for predicting no change"}}, "known_limit": "Against 12 measured cases on GaN and SiC, ten of this method's conduction edges were within about 0.8 eV, as often high as low. MgO's was about 3 eV too low, and that of an oxide of Al and Ti 1.5 eV too high. So a change in the barrier for electrons between insulators was no better than predicting none.", "caveats": ["By our own rule, a cell is partly crystallised if its cations' strongest Bragg peak is over half a perfect crystal's. Glassy ones have 0.15 to 0.4 of it, and some lie between.", "The hybrid's gaps of these glasses can miss those of real films by about 2 eV either way. Silica's is 9.9 eV against a measured 8.9 (Afanas'ev and Stesmans, 2000), and MgO's barriers on GaN are 2.3 eV for holes and 0.1 for electrons, against a measured 1.2 and 2.8 (Supardan and colleagues, 2019)."], "against_photoemission": "This very pair wasn't compared. In the check's Ga₂O₃ on GaN, the insulator's conduction edge over the channel's valence edge is 0.38 eV below one group's measured value, and the barrier for holes is within 0.1 eV of one group's measured value. This design may miss by another amount.", "quench_ps": 14.4, "partly_crystallised": false, "strongest_bragg_peak_of_the_cations": 0.318, "barriers_ev": {"electrons": 1.014, "holes": 1.183}, "r2scan_gap_at_one_k_point_ev": 2.391, "largest_force_left_ev_angstrom": 0.288, "structure_from_learned_potential": {"lattice_angstrom": [[9.567, 5.524, 0.0], [-9.567, 5.524, 0.0], [0.0, 0.0, 46.351]], "sites_fractional": [["Ga", 0.0004, 0.5008, 0.6076], ["Ga", 0.1694, 0.8337, 0.6052], ["Ga", 0.0032, 0.9968, 0.6054], ["Ga", 0.1669, 0.3305, 0.6073], ["Ga", 0.3343, 0.6639, 0.6031], ["Ga", 0.3355, 0.1677, 0.6051], ["Ga", 0.4977, 0.5028, 0.6045], ["Ga", 0.6659, 0.8354, 0.6048], ["Ga", 0.5027, 0.0016, 0.6056], ["Ga", 0.6712, 0.337, 0.6046], ["Ga", 0.8304, 0.667, 0.6024], ["Ga", 0.8397, 0.164, 0.6056], ["N", 0.1656, 0.6648, 0.592], ["N", 0.3364, 0.0016, 0.5916], ["N", 0.1678, 0.1653, 0.5916], ["N", 0.3296, 0.4942, 0.5908], ["N", 0.4991, 0.8348, 0.5908], ["N", 0.502, 0.336, 0.592], ["N", 0.6613, 0.6678, 0.5901], ["N", 0.8363, 0.9967, 0.5912], ["N", 0.6731, 0.1691, 0.5921], ["N", 0.8375, 0.5018, 0.5911], ["N", 0.0025, 0.8318, 0.591], ["N", 0.0023, 0.3351, 0.5931], ["Ga", 0.1657, 0.6661, 0.5496], ["Ga", 0.3339, 0.0002, 0.5495], ["Ga", 0.1668, 0.1668, 0.5496], ["Ga", 0.3324, 0.4984, 0.549], ["Ga", 0.5001, 0.834, 0.549], ["Ga", 0.5001, 0.3337, 0.5494], ["Ga", 0.6653, 0.667, 0.5486], ["Ga", 0.8338, 0.9994, 0.5493], ["Ga", 0.6678, 0.1668, 0.5497], ["Ga", 0.8346, 0.4999, 0.5492], ["Ga", 0.0009, 0.8338, 0.5491], ["Ga", 0.0007, 0.334, 0.5502], ["N", 0.0, 0.5, 0.5355], ["N", 0.1667, 0.8333, 0.5355], ["N", 0.0, 0.0, 0.5355], ["N", 0.1667, 0.3333, 0.5355], ["N", 0.3333, 0.6667, 0.5355], ["N", 0.3333, 0.1667, 0.5355], ["N", 0.5, 0.5, 0.5355], ["N", 0.6667, 0.8333, 0.5355], ["N", 0.5, 0.0, 0.5355], ["N", 0.6667, 0.3333, 0.5355], ["N", 0.8333, 0.6667, 0.5355], ["N", 0.8333, 0.1667, 0.5355], ["Ga", 0.0, 0.5, 0.4933], ["Ga", 0.1667, 0.8333, 0.4933], ["Ga", 0.0, 0.0, 0.4933], ["Ga", 0.1667, 0.3333, 0.4933], ["Ga", 0.3333, 0.6667, 0.4933], ["Ga", 0.3333, 0.1667, 0.4933], ["Ga", 0.5, 0.5, 0.4933], ["Ga", 0.6667, 0.8333, 0.4933], ["Ga", 0.5, 0.0, 0.4933], ["Ga", 0.6667, 0.3333, 0.4933], ["Ga", 0.8333, 0.6667, 0.4933], ["Ga", 0.8333, 0.1667, 0.4933], ["N", 0.1667, 0.6667, 0.4795], ["N", 0.3333, 1.0, 0.4795], ["N", 0.1667, 0.1667, 0.4795], ["N", 0.3333, 0.5, 0.4795], ["N", 0.5, 0.8333, 0.4795], ["N", 0.5, 0.3333, 0.4795], ["N", 0.6667, 0.6667, 0.4795], ["N", 0.8333, 1.0, 0.4795], ["N", 0.6667, 0.1667, 0.4795], ["N", 0.8333, 0.5, 0.4795], ["N", 0.0, 0.8333, 0.4795], ["N", 1.0, 0.3333, 0.4795], ["Ga", 0.1667, 0.6667, 0.4372], ["Ga", 0.3333, 1.0, 0.4372], ["Ga", 0.1667, 0.1667, 0.4372], ["Ga", 0.3333, 0.5, 0.4372], ["Ga", 0.5, 0.8333, 0.4372], ["Ga", 0.5, 0.3333, 0.4372], ["Ga", 0.6667, 0.6667, 0.4372], ["Ga", 0.8333, 1.0, 0.4372], ["Ga", 0.6667, 0.1667, 0.4372], ["Ga", 0.8333, 0.5, 0.4372], ["Ga", 0.0, 0.8333, 0.4372], ["Ga", 1.0, 0.3333, 0.4372], ["N", 0.0, 0.5, 0.4234], ["N", 0.1667, 0.8333, 0.4234], ["N", 0.0, 0.0, 0.4234], ["N", 0.1667, 0.3333, 0.4234], ["N", 0.3333, 0.6667, 0.4234], ["N", 0.3333, 0.1667, 0.4234], ["N", 0.5, 0.5, 0.4234], ["N", 0.6667, 0.8333, 0.4234], ["N", 0.5, 0.0, 0.4234], ["N", 0.6667, 0.3333, 0.4234], ["N", 0.8333, 0.6667, 0.4234], ["N", 0.8333, 0.1667, 0.4234], ["Ga", 0.0, 0.5, 0.3812], ["Ga", 0.1667, 0.8333, 0.3812], ["Ga", 0.0, 0.0, 0.3812], ["Ga", 0.1667, 0.3333, 0.3812], ["Ga", 0.3333, 0.6667, 0.3812], ["Ga", 0.3333, 0.1667, 0.3812], ["Ga", 0.5, 0.5, 0.3812], ["Ga", 0.6667, 0.8333, 0.3812], ["Ga", 0.5, 0.0, 0.3812], ["Ga", 0.6667, 0.3333, 0.3812], ["Ga", 0.8333, 0.6667, 0.3812], ["Ga", 0.8333, 0.1667, 0.3812], ["N", 0.1667, 0.6667, 0.3674], ["N", 0.3333, 1.0, 0.3674], ["N", 0.1667, 0.1667, 0.3674], ["N", 0.3333, 0.5, 0.3674], ["N", 0.5, 0.8333, 0.3674], ["N", 0.5, 0.3333, 0.3674], ["N", 0.6667, 0.6667, 0.3674], ["N", 0.8333, 1.0, 0.3674], ["N", 0.6667, 0.1667, 0.3674], ["N", 0.8333, 0.5, 0.3674], ["N", 0.0, 0.8333, 0.3674], ["N", 1.0, 0.3333, 0.3674], ["H", 0.3333, 1.0, 0.3454], ["H", 0.1667, 0.1667, 0.3454], ["H", 0.3333, 0.5, 0.3454], ["H", 0.5, 0.8333, 0.3454], ["H", 0.6667, 0.6667, 0.3454], ["H", 0.6667, 0.1667, 0.3454], ["H", 0.8333, 0.5, 0.3454], ["H", 0.0, 0.8333, 0.3454], ["H", 1.0, 0.3333, 0.3454], ["Ga", 0.9974, 0.4947, 0.9991], ["Ga", 0.1685, 0.8306, 0.9994], ["Ga", 0.0024, 0.999, 0.0013], ["Ga", 0.1686, 0.3304, 0.0018], ["Ga", 0.3334, 0.6664, 0.9997], ["Ga", 0.3357, 0.1645, 1.0], ["Ga", 0.4995, 0.4976, 0.0002], ["Ga", 0.6696, 0.8311, 0.0], ["Ga", 0.5011, 0.9976, 0.9989], ["Ga", 0.6663, 0.3298, 0.0011], ["Ga", 0.8337, 0.6642, 0.0003], ["Ga", 0.837, 0.1629, 0.0009], ["N", 0.1645, 0.6622, 0.0131], ["N", 0.3349, 0.9962, 0.0138], ["N", 0.1702, 0.1648, 0.0147], ["N", 0.3342, 0.5005, 0.0139], ["N", 0.5017, 0.8322, 0.0131], ["N", 0.4994, 0.3315, 0.0143], ["N", 0.6666, 0.6638, 0.0139], ["N", 0.8355, 0.9976, 0.0148], ["N", 0.6683, 0.1625, 0.0135], ["N", 0.8333, 0.4975, 0.014], ["N", 0.0017, 0.8306, 0.0136], ["N", 0.0013, 0.3321, 0.014], ["Ga", 0.1662, 0.666, 0.0555], ["Ga", 0.3337, 0.9994, 0.0558], ["Ga", 0.1675, 0.1664, 0.0564], ["Ga", 0.3339, 0.5006, 0.056], ["Ga", 0.5003, 0.8335, 0.0556], ["Ga", 0.4996, 0.3331, 0.0561], ["Ga", 0.6667, 0.6664, 0.0559], ["Ga", 0.8336, 0.9997, 0.0564], ["Ga", 0.6666, 0.1657, 0.0558], ["Ga", 0.8336, 0.4999, 0.056], ["Ga", 0.0005, 0.8329, 0.0559], ["Ga", 0.0001, 0.3336, 0.0561], ["N", 0.0, 0.5, 0.0698], ["N", 0.1667, 0.8333, 0.0698], ["N", 0.0, 0.0, 0.0698], ["N", 0.1667, 0.3333, 0.0698], ["N", 0.3333, 0.6667, 0.0698], ["N", 0.3333, 0.1667, 0.0698], ["N", 0.5, 0.5, 0.0698], ["N", 0.6667, 0.8333, 0.0698], ["N", 0.5, 0.0, 0.0698], ["N", 0.6667, 0.3333, 0.0698], ["N", 0.8333, 0.6667, 0.0698], ["N", 0.8333, 0.1667, 0.0698], ["Ga", 0.0, 0.5, 0.1121], ["Ga", 0.1667, 0.8333, 0.1121], ["Ga", 0.0, 0.0, 0.1121], ["Ga", 0.1667, 0.3333, 0.1121], ["Ga", 0.3333, 0.6667, 0.1121], ["Ga", 0.3333, 0.1667, 0.1121], ["Ga", 0.5, 0.5, 0.1121], ["Ga", 0.6667, 0.8333, 0.1121], ["Ga", 0.5, 0.0, 0.1121], ["Ga", 0.6667, 0.3333, 0.1121], ["Ga", 0.8333, 0.6667, 0.1121], ["Ga", 0.8333, 0.1667, 0.1121], ["N", 0.1667, 0.6667, 0.1259], ["N", 0.3333, 1.0, 0.1259], ["N", 0.1667, 0.1667, 0.1259], ["N", 0.3333, 0.5, 0.1259], ["N", 0.5, 0.8333, 0.1259], ["N", 0.5, 0.3333, 0.1259], ["N", 0.6667, 0.6667, 0.1259], ["N", 0.8333, 1.0, 0.1259], ["N", 0.6667, 0.1667, 0.1259], ["N", 0.8333, 0.5, 0.1259], ["N", 0.0, 0.8333, 0.1259], ["N", 1.0, 0.3333, 0.1259], ["Ga", 0.1667, 0.6667, 0.1681], ["Ga", 0.3333, 1.0, 0.1681], ["Ga", 0.1667, 0.1667, 0.1681], ["Ga", 0.3333, 0.5, 0.1681], ["Ga", 0.5, 0.8333, 0.1681], ["Ga", 0.5, 0.3333, 0.1681], ["Ga", 0.6667, 0.6667, 0.1681], ["Ga", 0.8333, 1.0, 0.1681], ["Ga", 0.6667, 0.1667, 0.1681], ["Ga", 0.8333, 0.5, 0.1681], ["Ga", 0.0, 0.8333, 0.1681], ["Ga", 1.0, 0.3333, 0.1681], ["N", 0.0, 0.5, 0.1819], ["N", 0.1667, 0.8333, 0.1819], ["N", 0.0, 0.0, 0.1819], ["N", 0.1667, 0.3333, 0.1819], ["N", 0.3333, 0.6667, 0.1819], ["N", 0.3333, 0.1667, 0.1819], ["N", 0.5, 0.5, 0.1819], ["N", 0.6667, 0.8333, 0.1819], ["N", 0.5, 0.0, 0.1819], ["N", 0.6667, 0.3333, 0.1819], ["N", 0.8333, 0.6667, 0.1819], ["N", 0.8333, 0.1667, 0.1819], ["Ga", 0.0, 0.5, 0.2241], ["Ga", 0.1667, 0.8333, 0.2241], ["Ga", 0.0, 0.0, 0.2241], ["Ga", 0.1667, 0.3333, 0.2241], ["Ga", 0.3333, 0.6667, 0.2241], ["Ga", 0.3333, 0.1667, 0.2241], ["Ga", 0.5, 0.5, 0.2241], ["Ga", 0.6667, 0.8333, 0.2241], ["Ga", 0.5, 0.0, 0.2241], ["Ga", 0.6667, 0.3333, 0.2241], ["Ga", 0.8333, 0.6667, 0.2241], ["Ga", 0.8333, 0.1667, 0.2241], ["N", 0.1667, 0.6667, 0.2379], ["N", 0.3333, 1.0, 0.2379], ["N", 0.1667, 0.1667, 0.2379], ["N", 0.3333, 0.5, 0.2379], ["N", 0.5, 0.8333, 0.2379], ["N", 0.5, 0.3333, 0.2379], ["N", 0.6667, 0.6667, 0.2379], ["N", 0.8333, 1.0, 0.2379], ["N", 0.6667, 0.1667, 0.2379], ["N", 0.8333, 0.5, 0.2379], ["N", 0.0, 0.8333, 0.2379], ["N", 1.0, 0.3333, 0.2379], ["H", 0.3333, 1.0, 0.2599], ["H", 0.1667, 0.1667, 0.2599], ["H", 0.3333, 0.5, 0.2599], ["H", 0.5, 0.8333, 0.2599], ["H", 0.6667, 0.6667, 0.2599], ["H", 0.6667, 0.1667, 0.2599], ["H", 0.8333, 0.5, 0.2599], ["H", 0.0, 0.8333, 0.2599], ["H", 1.0, 0.3333, 0.2599], ["Sc", 0.2035, 0.6864, 0.6666], ["O", 0.1746, 0.0073, 0.8626], ["Sc", 0.1786, 0.9974, 0.9367], ["O", 0.3215, 0.4985, 0.9069], ["Sc", 0.8108, 0.6488, 0.879], ["Ga", 0.0084, 0.1435, 0.6676], ["O", 0.1688, 0.1484, 0.6905], ["O", 0.8542, 0.1297, 0.6449], ["O", 0.39, 0.6826, 0.8582], ["O", 0.4889, 0.5146, 0.6461], ["O", 0.0926, 0.4683, 0.8631], ["O", 0.6516, 0.3197, 0.9618], ["O", 0.228, 0.2217, 0.8021], ["Sc", 0.6908, 0.4426, 0.7252], ["O", 0.5209, 0.3564, 0.6881], ["O", 0.6466, 0.6928, 0.6895], ["Ga", 0.985, 0.9785, 0.8906], ["O", 0.3222, 0.7376, 0.7997], ["O", 0.0977, 0.462, 0.7451], ["Ga", 0.7244, 0.9775, 0.7954], ["O", 0.3225, 0.8698, 0.849], ["Ga", 0.0307, 0.1689, 0.9406], ["O", 0.6199, 0.6455, 0.8582], ["Ga", 0.2167, 0.8844, 0.7177], ["O", 0.0562, 0.3586, 0.8042], ["Sc", 0.4123, 0.363, 0.783], ["O", 0.8794, 0.96, 0.6935], ["O", 0.7915, 0.6693, 0.6402], ["Sc", 0.1846, 0.6788, 0.8678], ["O", 0.8425, 0.7183, 0.8096], ["O", 0.8606, 0.1642, 0.9607], ["O", 0.5074, 0.8357, 0.9131], ["Sc", 0.6889, 0.3088, 0.8848], ["O", 0.8299, 0.5085, 0.9105], ["O", 0.6055, 0.7888, 0.8044], ["O", 0.841, 0.9723, 0.9147], ["O", 0.5403, 0.4824, 0.8122], ["O", 0.0208, 0.0121, 0.9617], ["O", 0.8576, 0.8591, 0.7456], ["O", 0.398, 0.7502, 0.689], ["O", 0.8814, 0.413, 0.712], ["O", 0.5289, 0.03, 0.645], ["O", 0.1833, 0.839, 0.6453], ["Ga", 0.3263, 0.4945, 0.9465], ["Ga", 0.3469, 0.8191, 0.9334], ["O", 0.6976, 0.8509, 0.9609], ["O", 0.186, 0.7026, 0.9107], ["Ga", 0.7217, 0.8397, 0.7183], ["O", 0.5369, 0.4549, 0.7472], ["O", 0.0198, 0.9864, 0.6455], ["Ga", 0.0115, 0.8275, 0.8374], ["O", 0.4873, 0.4949, 0.96], ["Sc", 0.0392, 0.012, 0.7249], ["Ga", 0.5229, 0.4458, 0.852], ["Sc", 0.5128, 0.1748, 0.6722], ["O", 0.6796, 0.6579, 0.9128], ["Ga", 0.4765, 0.8511, 0.7214], ["Sc", 0.6813, 0.992, 0.9326], ["O", 0.1716, 0.8237, 0.959], ["Ga", 0.8437, 0.4184, 0.6718], ["O", 0.705, 0.0668, 0.7624], ["Ga", 0.3439, 0.0125, 0.8724], ["O", 0.7857, 0.2687, 0.8449], ["O", 0.3451, 0.3447, 0.8623], ["O", 0.0059, 0.6868, 0.86], ["O", 0.1079, 0.8852, 0.8041], ["Ga", 0.5579, 0.1042, 0.762], ["Ga", 0.8777, 0.318, 0.9374], ["Sc", 0.5013, 0.6747, 0.8901], ["Ga", 0.6791, 0.0244, 0.6628], ["O", 0.3312, 0.6436, 0.6423], ["O", 0.5089, 0.162, 0.7947], ["Ga", 0.9686, 0.3132, 0.8404], ["O", 0.3107, 0.4438, 0.7079], ["O", 0.8928, 0.8592, 0.8611], ["Sc", 0.3272, 0.3289, 0.6735], ["Ga", 0.6466, 0.5114, 0.6624], ["O", 0.7969, 0.5583, 0.6875], ["Ga", 0.191, 0.002, 0.6654], ["O", 0.3515, 0.9996, 0.9132], ["O", 0.6877, 0.4576, 0.8609], ["O", 0.1492, 0.6965, 0.7087], ["O", 0.1018, 0.6735, 0.7702], ["O", 0.7175, 0.1901, 0.9169], ["Sc", 0.8757, 0.7902, 0.6741], ["Ga", 0.0123, 0.5684, 0.7347], ["Sc", 0.2474, 0.8588, 0.7838], ["O", 0.9802, 0.8257, 0.9162], ["Sc", 0.7906, 0.1999, 0.7191], ["O", 0.6555, 0.9758, 0.7044], ["O", 0.7172, 0.2137, 0.6798], ["Ga", 0.1531, 0.3729, 0.8874], ["O", 0.6304, 0.2377, 0.734], ["O", 0.1444, 0.9284, 0.7492], ["O", 0.9724, 0.4829, 0.9588], ["O", 0.5032, 0.996, 0.9578], ["O", 0.6423, 0.8493, 0.6447], ["O", 0.603, 0.9941, 0.8227], ["Sc", 0.1966, 0.1822, 0.8444], ["Ga", 0.5006, 0.6938, 0.6644], ["Sc", 0.1909, 0.5434, 0.7833], ["O", 0.6783, 0.3673, 0.6442], ["O", 0.0886, 0.1924, 0.7487], ["O", 0.3411, 0.0153, 0.692], ["O", 0.0483, 0.2166, 0.8606], ["O", 0.3315, 0.6607, 0.9594], ["O", 0.1632, 0.3009, 0.6467], ["Ga", 0.8124, 0.8068, 0.9378], ["O", 0.0621, 0.8749, 0.6945], ["Ga", 0.6062, 0.1593, 0.8279], ["O", 0.8576, 0.5874, 0.7477], ["Sc", 0.0046, 0.6555, 0.9331], ["Sc", 0.6481, 0.4802, 0.9366], ["Ga", 0.4537, 0.8111, 0.8287], ["Sc", 0.9431, 0.764, 0.7715], ["Ga", 0.4434, 0.5488, 0.7368], ["O", 0.9077, 0.058, 0.8042], ["O", 0.402, 0.93, 0.7461], ["O", 0.8294, 0.6621, 0.9601], ["O", 0.3325, 0.4854, 0.7704], ["Ga", 0.5016, 0.1624, 0.9396], ["O", 0.005, 0.5121, 0.6489], ["O", 0.5116, 0.1645, 0.8603], ["Ga", 0.667, 0.6774, 0.8183], ["O", 0.3412, 0.1411, 0.9606], ["O", 0.0174, 0.3034, 0.9166], ["O", 0.1795, 0.3294, 0.9619], ["Ga", 0.0595, 0.2016, 0.7876], ["O", 0.5426, 0.3058, 0.9126], ["O", 0.3429, 0.166, 0.6457], ["O", 0.5441, 0.7432, 0.7386], ["O", 0.9797, 0.239, 0.6994], ["Ga", 0.1292, 0.3418, 0.7236], ["O", 0.1282, 0.1242, 0.9116]]}, "structure_after_r2scan": {"lattice_angstrom": [[9.567, 5.524, 0.0], [-9.567, 5.524, 0.0], [0.0, 0.0, 46.351]], "sites_fractional": [["Ga", 0.0001, 0.5031, 0.6075], ["Ga", 0.1689, 0.8357, 0.6053], ["Ga", 0.0027, 0.9988, 0.6053], ["Ga", 0.1662, 0.332, 0.6073], ["Ga", 0.3337, 0.6662, 0.6033], ["Ga", 0.3356, 0.17, 0.6057], ["Ga", 0.497, 0.5049, 0.6045], ["Ga", 0.6654, 0.8372, 0.605], ["Ga", 0.5019, 0.0041, 0.6063], ["Ga", 0.6705, 0.3389, 0.605], ["Ga", 0.8296, 0.6692, 0.6024], ["Ga", 0.8396, 0.166, 0.6055], ["N", 0.1654, 0.667, 0.592], ["N", 0.3361, 0.0038, 0.5918], ["N", 0.168, 0.1674, 0.5917], ["N", 0.329, 0.4964, 0.591], ["N", 0.4989, 0.8373, 0.591], ["N", 0.5016, 0.3379, 0.5921], ["N", 0.6605, 0.6697, 0.59], ["N", 0.8358, 0.9984, 0.5912], ["N", 0.6728, 0.1711, 0.5924], ["N", 0.8369, 0.5039, 0.5912], ["N", 0.002, 0.8336, 0.591], ["N", 0.002, 0.3371, 0.593], ["Ga", 0.1657, 0.6664, 0.5496], ["Ga", 0.334, 0.0006, 0.5496], ["Ga", 0.1669, 0.1671, 0.5497], ["Ga", 0.3323, 0.4987, 0.5492], ["Ga", 0.5001, 0.8344, 0.5492], ["Ga", 0.5, 0.3339, 0.5496], ["Ga", 0.6652, 0.6672, 0.5486], ["Ga", 0.8337, 0.9994, 0.5493], ["Ga", 0.6676, 0.1671, 0.5499], ["Ga", 0.8345, 0.5002, 0.5493], ["Ga", 0.0008, 0.834, 0.5491], ["Ga", 0.0007, 0.3343, 0.5502], ["N", 0.0, 0.5, 0.5355], ["N", 0.1667, 0.8333, 0.5355], ["N", 0.0, 0.0, 0.5355], ["N", 0.1667, 0.3333, 0.5355], ["N", 0.3333, 0.6667, 0.5355], ["N", 0.3333, 0.1667, 0.5355], ["N", 0.5, 0.5, 0.5355], ["N", 0.6667, 0.8333, 0.5355], ["N", 0.5, 0.0, 0.5355], ["N", 0.6667, 0.3333, 0.5355], ["N", 0.8333, 0.6667, 0.5355], ["N", 0.8333, 0.1667, 0.5355], ["Ga", 0.0, 0.5, 0.4933], ["Ga", 0.1667, 0.8333, 0.4933], ["Ga", 0.0, 0.0, 0.4933], ["Ga", 0.1667, 0.3333, 0.4933], ["Ga", 0.3333, 0.6667, 0.4933], ["Ga", 0.3333, 0.1667, 0.4933], ["Ga", 0.5, 0.5, 0.4933], ["Ga", 0.6667, 0.8333, 0.4933], ["Ga", 0.5, 0.0, 0.4933], ["Ga", 0.6667, 0.3333, 0.4933], ["Ga", 0.8333, 0.6667, 0.4933], ["Ga", 0.8333, 0.1667, 0.4933], ["N", 0.1667, 0.6667, 0.4795], ["N", 0.3333, 1.0, 0.4795], ["N", 0.1667, 0.1667, 0.4795], ["N", 0.3333, 0.5, 0.4795], ["N", 0.5, 0.8333, 0.4795], ["N", 0.5, 0.3333, 0.4795], ["N", 0.6667, 0.6667, 0.4795], ["N", 0.8333, 1.0, 0.4795], ["N", 0.6667, 0.1667, 0.4795], ["N", 0.8333, 0.5, 0.4795], ["N", 0.0, 0.8333, 0.4795], ["N", 1.0, 0.3333, 0.4795], ["Ga", 0.1667, 0.6667, 0.4372], ["Ga", 0.3333, 1.0, 0.4372], ["Ga", 0.1667, 0.1667, 0.4372], ["Ga", 0.3333, 0.5, 0.4372], ["Ga", 0.5, 0.8333, 0.4372], ["Ga", 0.5, 0.3333, 0.4372], ["Ga", 0.6667, 0.6667, 0.4372], ["Ga", 0.8333, 1.0, 0.4372], ["Ga", 0.6667, 0.1667, 0.4372], ["Ga", 0.8333, 0.5, 0.4372], ["Ga", 0.0, 0.8333, 0.4372], ["Ga", 1.0, 0.3333, 0.4372], ["N", 0.0, 0.5, 0.4234], ["N", 0.1667, 0.8333, 0.4234], ["N", 0.0, 0.0, 0.4234], ["N", 0.1667, 0.3333, 0.4234], ["N", 0.3333, 0.6667, 0.4234], ["N", 0.3333, 0.1667, 0.4234], ["N", 0.5, 0.5, 0.4234], ["N", 0.6667, 0.8333, 0.4234], ["N", 0.5, 0.0, 0.4234], ["N", 0.6667, 0.3333, 0.4234], ["N", 0.8333, 0.6667, 0.4234], ["N", 0.8333, 0.1667, 0.4234], ["Ga", 0.0, 0.5, 0.3812], ["Ga", 0.1667, 0.8333, 0.3812], ["Ga", 0.0, 0.0, 0.3812], ["Ga", 0.1667, 0.3333, 0.3812], ["Ga", 0.3333, 0.6667, 0.3812], ["Ga", 0.3333, 0.1667, 0.3812], ["Ga", 0.5, 0.5, 0.3812], ["Ga", 0.6667, 0.8333, 0.3812], ["Ga", 0.5, 0.0, 0.3812], ["Ga", 0.6667, 0.3333, 0.3812], ["Ga", 0.8333, 0.6667, 0.3812], ["Ga", 0.8333, 0.1667, 0.3812], ["N", 0.1667, 0.6667, 0.3674], ["N", 0.3333, 1.0, 0.3674], ["N", 0.1667, 0.1667, 0.3674], ["N", 0.3333, 0.5, 0.3674], ["N", 0.5, 0.8333, 0.3674], ["N", 0.5, 0.3333, 0.3674], ["N", 0.6667, 0.6667, 0.3674], ["N", 0.8333, 1.0, 0.3674], ["N", 0.6667, 0.1667, 0.3674], ["N", 0.8333, 0.5, 0.3674], ["N", 0.0, 0.8333, 0.3674], ["N", 1.0, 0.3333, 0.3674], ["H", 0.3333, 1.0, 0.3454], ["H", 0.1667, 0.1667, 0.3454], ["H", 0.3333, 0.5, 0.3454], ["H", 0.5, 0.8333, 0.3454], ["H", 0.6667, 0.6667, 0.3454], ["H", 0.6667, 0.1667, 0.3454], ["H", 0.8333, 0.5, 0.3454], ["H", 0.0, 0.8333, 0.3454], ["H", 1.0, 0.3333, 0.3454], ["Ga", 0.9997, 0.4997, 0.0004], ["Ga", 0.1651, 0.8346, 0.9996], ["Ga", 0.0009, 0.0013, 0.0005], ["Ga", 0.1652, 0.3302, 0.0016], ["Ga", 0.3327, 0.6669, 0.001], ["Ga", 0.3378, 0.1669, 0.9991], ["Ga", 0.4987, 0.4995, 0.9998], ["Ga", 0.6698, 0.8339, 0.9996], ["Ga", 0.496, 0.9945, 0.9982], ["Ga", 0.667, 0.3318, 0.0006], ["Ga", 0.8338, 0.6664, 0.0001], ["Ga", 0.8327, 0.1649, 0.0009], ["N", 0.1663, 0.668, 0.0137], ["N", 0.334, 0.9984, 0.0135], ["N", 0.1708, 0.1661, 0.014], ["N", 0.3325, 0.4995, 0.0139], ["N", 0.5016, 0.8328, 0.0133], ["N", 0.5009, 0.3342, 0.0135], ["N", 0.6659, 0.6655, 0.0134], ["N", 0.8347, 0.0007, 0.0145], ["N", 0.6629, 0.1618, 0.0131], ["N", 0.8324, 0.4996, 0.0142], ["N", 0.9988, 0.8335, 0.014], ["N", 0.9993, 0.3329, 0.0142], ["Ga", 0.1664, 0.6671, 0.0558], ["Ga", 0.3337, 0.9998, 0.0555], ["Ga", 0.1676, 0.1663, 0.056], ["Ga", 0.3335, 0.5001, 0.0561], ["Ga", 0.5007, 0.8341, 0.0556], ["Ga", 0.4999, 0.3334, 0.0557], ["Ga", 0.6666, 0.6667, 0.0557], ["Ga", 0.8336, 0.0001, 0.0562], ["Ga", 0.6656, 0.1654, 0.0556], ["Ga", 0.8331, 0.5002, 0.056], ["Ga", 0.9999, 0.8334, 0.0559], ["Ga", 0.9997, 0.3334, 0.0562], ["N", 0.0, 0.5, 0.0698], ["N", 0.1667, 0.8333, 0.0698], ["N", 0.0, 0.0, 0.0698], ["N", 0.1667, 0.3333, 0.0698], ["N", 0.3333, 0.6667, 0.0698], ["N", 0.3333, 0.1667, 0.0698], ["N", 0.5, 0.5, 0.0698], ["N", 0.6667, 0.8333, 0.0698], ["N", 0.5, 0.0, 0.0698], ["N", 0.6667, 0.3333, 0.0698], ["N", 0.8333, 0.6667, 0.0698], ["N", 0.8333, 0.1667, 0.0698], ["Ga", 0.0, 0.5, 0.1121], ["Ga", 0.1667, 0.8333, 0.1121], ["Ga", 0.0, 0.0, 0.1121], ["Ga", 0.1667, 0.3333, 0.1121], ["Ga", 0.3333, 0.6667, 0.1121], ["Ga", 0.3333, 0.1667, 0.1121], ["Ga", 0.5, 0.5, 0.1121], ["Ga", 0.6667, 0.8333, 0.1121], ["Ga", 0.5, 0.0, 0.1121], ["Ga", 0.6667, 0.3333, 0.1121], ["Ga", 0.8333, 0.6667, 0.1121], ["Ga", 0.8333, 0.1667, 0.1121], ["N", 0.1667, 0.6667, 0.1259], ["N", 0.3333, 1.0, 0.1259], ["N", 0.1667, 0.1667, 0.1259], ["N", 0.3333, 0.5, 0.1259], ["N", 0.5, 0.8333, 0.1259], ["N", 0.5, 0.3333, 0.1259], ["N", 0.6667, 0.6667, 0.1259], ["N", 0.8333, 1.0, 0.1259], ["N", 0.6667, 0.1667, 0.1259], ["N", 0.8333, 0.5, 0.1259], ["N", 0.0, 0.8333, 0.1259], ["N", 1.0, 0.3333, 0.1259], ["Ga", 0.1667, 0.6667, 0.1681], ["Ga", 0.3333, 1.0, 0.1681], ["Ga", 0.1667, 0.1667, 0.1681], ["Ga", 0.3333, 0.5, 0.1681], ["Ga", 0.5, 0.8333, 0.1681], ["Ga", 0.5, 0.3333, 0.1681], ["Ga", 0.6667, 0.6667, 0.1681], ["Ga", 0.8333, 1.0, 0.1681], ["Ga", 0.6667, 0.1667, 0.1681], ["Ga", 0.8333, 0.5, 0.1681], ["Ga", 0.0, 0.8333, 0.1681], ["Ga", 1.0, 0.3333, 0.1681], ["N", 0.0, 0.5, 0.1819], ["N", 0.1667, 0.8333, 0.1819], ["N", 0.0, 0.0, 0.1819], ["N", 0.1667, 0.3333, 0.1819], ["N", 0.3333, 0.6667, 0.1819], ["N", 0.3333, 0.1667, 0.1819], ["N", 0.5, 0.5, 0.1819], ["N", 0.6667, 0.8333, 0.1819], ["N", 0.5, 0.0, 0.1819], ["N", 0.6667, 0.3333, 0.1819], ["N", 0.8333, 0.6667, 0.1819], ["N", 0.8333, 0.1667, 0.1819], ["Ga", 0.0, 0.5, 0.2241], ["Ga", 0.1667, 0.8333, 0.2241], ["Ga", 0.0, 0.0, 0.2241], ["Ga", 0.1667, 0.3333, 0.2241], ["Ga", 0.3333, 0.6667, 0.2241], ["Ga", 0.3333, 0.1667, 0.2241], ["Ga", 0.5, 0.5, 0.2241], ["Ga", 0.6667, 0.8333, 0.2241], ["Ga", 0.5, 0.0, 0.2241], ["Ga", 0.6667, 0.3333, 0.2241], ["Ga", 0.8333, 0.6667, 0.2241], ["Ga", 0.8333, 0.1667, 0.2241], ["N", 0.1667, 0.6667, 0.2379], ["N", 0.3333, 1.0, 0.2379], ["N", 0.1667, 0.1667, 0.2379], ["N", 0.3333, 0.5, 0.2379], ["N", 0.5, 0.8333, 0.2379], ["N", 0.5, 0.3333, 0.2379], ["N", 0.6667, 0.6667, 0.2379], ["N", 0.8333, 1.0, 0.2379], ["N", 0.6667, 0.1667, 0.2379], ["N", 0.8333, 0.5, 0.2379], ["N", 0.0, 0.8333, 0.2379], ["N", 1.0, 0.3333, 0.2379], ["H", 0.3333, 1.0, 0.2599], ["H", 0.1667, 0.1667, 0.2599], ["H", 0.3333, 0.5, 0.2599], ["H", 0.5, 0.8333, 0.2599], ["H", 0.6667, 0.6667, 0.2599], ["H", 0.6667, 0.1667, 0.2599], ["H", 0.8333, 0.5, 0.2599], ["H", 0.0, 0.8333, 0.2599], ["H", 1.0, 0.3333, 0.2599], ["Sc", 0.2022, 0.6907, 0.6668], ["O", 0.2057, 0.0646, 0.8579], ["Sc", 0.1829, 0.0134, 0.9357], ["O", 0.2968, 0.5085, 0.908], ["Sc", 0.8351, 0.7078, 0.8757], ["Ga", 0.008, 0.1476, 0.6681], ["O", 0.1688, 0.1532, 0.6906], ["O", 0.8559, 0.1332, 0.6447], ["O", 0.3914, 0.7031, 0.8565], ["O", 0.4875, 0.5203, 0.6459], ["O", 0.0753, 0.5025, 0.8649], ["O", 0.668, 0.3276, 0.9606], ["O", 0.2434, 0.2611, 0.8074], ["Sc", 0.6895, 0.4525, 0.7246], ["O", 0.5195, 0.3648, 0.6877], ["O", 0.6446, 0.6996, 0.6897], ["Ga", 0.9824, 0.0128, 0.8907], ["O", 0.3209, 0.756, 0.8007], ["O", 0.0975, 0.4686, 0.746], ["Ga", 0.729, 0.0126, 0.7946], ["O", 0.346, 0.9078, 0.8506], ["Ga", 0.0084, 0.1767, 0.9405], ["O", 0.644, 0.6812, 0.8564], ["Ga", 0.206, 0.8853, 0.7163], ["O", 0.07, 0.3873, 0.8054], ["Sc", 0.4269, 0.3776, 0.7841], ["O", 0.8779, 0.967, 0.6928], ["O", 0.7892, 0.6767, 0.6399], ["Sc", 0.1991, 0.7167, 0.8685], ["O", 0.8452, 0.7441, 0.8078], ["O", 0.8404, 0.1711, 0.9607], ["O", 0.5086, 0.8224, 0.912], ["Sc", 0.7078, 0.3356, 0.8842], ["O", 0.8399, 0.4829, 0.9153], ["O", 0.6121, 0.8251, 0.8057], ["O", 0.8398, 0.9932, 0.915], ["O", 0.5599, 0.5079, 0.8116], ["O", 0.0097, 0.0171, 0.9607], ["O", 0.8581, 0.8714, 0.7451], ["O", 0.3965, 0.7565, 0.6896], ["O", 0.8808, 0.4197, 0.712], ["O", 0.5283, 0.0367, 0.6456], ["O", 0.1819, 0.8422, 0.6453], ["Ga", 0.3205, 0.4889, 0.9465], ["Ga", 0.3591, 0.801, 0.9349], ["O", 0.6956, 0.8541, 0.9604], ["O", 0.1975, 0.7248, 0.9123], ["Ga", 0.7208, 0.849, 0.7181], ["O", 0.5388, 0.4664, 0.7468], ["O", 0.0212, 0.9916, 0.6453], ["Ga", 0.0601, 0.8981, 0.8385], ["O", 0.4849, 0.495, 0.9592], ["Sc", 0.0388, 0.0242, 0.7252], ["Ga", 0.5661, 0.4746, 0.8508], ["Sc", 0.5153, 0.1815, 0.6749], ["O", 0.6939, 0.6707, 0.9115], ["Ga", 0.4766, 0.8628, 0.7214], ["Sc", 0.669, 0.9923, 0.9322], ["O", 0.1545, 0.8372, 0.9598], ["Ga", 0.8441, 0.4261, 0.6716], ["O", 0.7128, 0.1002, 0.7608], ["Ga", 0.365, 0.06, 0.8699], ["O", 0.7896, 0.2884, 0.8437], ["O", 0.3996, 0.4224, 0.8663], ["O", 0.0363, 0.7475, 0.8606], ["O", 0.1179, 0.9078, 0.8022], ["Ga", 0.5572, 0.1271, 0.7598], ["Ga", 0.8432, 0.3365, 0.9399], ["Sc", 0.4864, 0.6569, 0.8859], ["Ga", 0.6804, 0.032, 0.6626], ["O", 0.3307, 0.6503, 0.6426], ["O", 0.5302, 0.2219, 0.7899], ["Ga", 0.9762, 0.3451, 0.8402], ["O", 0.3101, 0.4494, 0.7085], ["O", 0.9183, 0.9125, 0.8582], ["Sc", 0.3263, 0.3352, 0.6738], ["Ga", 0.6452, 0.5173, 0.6619], ["O", 0.796, 0.5653, 0.6871], ["Ga", 0.1911, 0.0077, 0.6652], ["O", 0.3546, 0.0425, 0.9097], ["O", 0.7341, 0.5043, 0.8626], ["O", 0.1449, 0.6992, 0.7086], ["O", 0.1036, 0.6836, 0.7694], ["O", 0.6754, 0.1777, 0.9168], ["Sc", 0.8731, 0.7964, 0.6739], ["Ga", 0.01, 0.5725, 0.7353], ["Sc", 0.2484, 0.8705, 0.7815], ["O", 0.9768, 0.8398, 0.9139], ["Sc", 0.7911, 0.2083, 0.7187], ["O", 0.6547, 0.9847, 0.7042], ["O", 0.7237, 0.2221, 0.6785], ["Ga", 0.1188, 0.4063, 0.8922], ["O", 0.6148, 0.2389, 0.7279], ["O", 0.143, 0.936, 0.7479], ["O", 0.9822, 0.5008, 0.9611], ["O", 0.4858, 0.9724, 0.9571], ["O", 0.6409, 0.8549, 0.6447], ["O", 0.591, 0.0297, 0.8164], ["Sc", 0.2364, 0.2573, 0.8507], ["Ga", 0.4992, 0.7008, 0.6648], ["Sc", 0.2013, 0.5624, 0.7833], ["O", 0.6789, 0.3752, 0.6443], ["O", 0.1025, 0.205, 0.7514], ["O", 0.338, 0.0174, 0.692], ["O", 0.0651, 0.264, 0.8627], ["O", 0.3291, 0.6543, 0.9609], ["O", 0.1619, 0.3053, 0.6468], ["Ga", 0.8201, 0.8221, 0.9379], ["O", 0.0582, 0.8807, 0.6939], ["Ga", 0.615, 0.2025, 0.8241], ["O", 0.8566, 0.594, 0.7477], ["Sc", 0.0107, 0.6668, 0.9354], ["Sc", 0.6541, 0.4971, 0.9358], ["Ga", 0.4597, 0.8417, 0.8282], ["Sc", 0.9438, 0.7739, 0.7716], ["Ga", 0.4442, 0.5593, 0.7369], ["O", 0.9093, 0.0947, 0.8052], ["O", 0.4085, 0.945, 0.747], ["O", 0.8329, 0.671, 0.9597], ["O", 0.3398, 0.5004, 0.771], ["Ga", 0.5066, 0.1765, 0.9341], ["O", 0.0053, 0.5186, 0.6487], ["O", 0.522, 0.2219, 0.8554], ["Ga", 0.6739, 0.7084, 0.8164], ["O", 0.3525, 0.1521, 0.9595], ["O", 0.9811, 0.3097, 0.9182], ["O", 0.1682, 0.3292, 0.9615], ["Ga", 0.0743, 0.2261, 0.7903], ["O", 0.5538, 0.3352, 0.9103], ["O", 0.3441, 0.1717, 0.6462], ["O", 0.5444, 0.7547, 0.7389], ["O", 0.9817, 0.2397, 0.7014], ["Ga", 0.1316, 0.3486, 0.7254], ["O", 0.1252, 0.1456, 0.9122]]}, "definitions": "The barrier for holes is the channel's valence edge less the insulator's, and that for electrons is the insulator's conduction edge less the channel's. By our own rule, the glass's valence edge passes over one filled level for every 20 anions, which in oxides usually puts it 0.2 to 0.7 eV under the highest, and with nitrogen can put it further. Its conduction edge passes over up to as many empty levels that are spread over fewer than ten atoms.", "run_times": ["r²SCAN and HSE06 on the channel's crystal (4 atoms): 11 s on 16 vCPUs (Intel Xeon).", "melt, quench and vibrations of the glass with PET-MAD, 6 runs (120 atoms): 2,672 to 3,173 s each on 4 vCPUs (AMD EPYC).", "r²SCAN relaxation of the glass in the DFT code, 6 runs (120 atoms): 121 to 399 s each on 16 vCPUs (AMD EPYC, Intel Xeon).", "levels of the glass in the DFT code, once with HSE06 and twice with dielectric-dependent PBE0, 6 runs (120 atoms): 369 to 924 s each on 16 vCPUs (AMD EPYC, Intel Xeon).", "melt and quench of the insulator on the channel with PET-MAD, 10 runs (302 atoms): 1,100 to 2,052 s each on 16 vCPUs (AMD EPYC, Intel Xeon).", "r²SCAN relaxation of the stack in the DFT code, 10 runs (392 atoms): 289 to 1,591 s each on 16 vCPUs (AMD EPYC, Intel Xeon)."]}